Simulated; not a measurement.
{"formula": "CuInO2", "space_group": "R-3m", "property": "surface energy and band edges", "of": {"face": "(0 1 -1 5)", "termination": "half a plane of InO2, with Cu at 1.10 Å beneath it as cut"}, "method": {"name": "r²SCAN on a slab", "program": "dft", "known_error": "In our r²SCAN tests on ten faces, ionisation energies were 0.8 eV too low on average and up to 1.7 (MgO and ZnO), and seven faces' affinities 0.4 eV off on average and up to 1.2; the surface energy is untested."}, "notes": ["The band edges are the crystal's own, and leave out the face's states in the gap.", "The cut leaves half of one plane on each side, and a face that ends in a whole plane can have very different values.", "The cut breaks 8.1 In–O (2.18 Å) and 4.0 Cu–O (1.83 Å) bonds per nm², for the two new faces together.", "The slab is bare and stoichiometric. A learned potential (PET-OMat) chose its cut and starting positions, from which r²SCAN relaxed it, with its middle held. A reconstruction may have been missed.", "The remaining notes are on the crystal's structure and ground state.", "r²SCAN binds monovalent Cu in oxides too weakly against divalent Cu and the metal, by about 0.1 eV for each Cu atom in our test against measurement. So it makes Cu₂O unstable against CuO and Cu, though the real one is stable.", "r²SCAN puts Cu's and Ag's filled d levels too high, so such a compound's gap is typically 0.8 to 1.5 eV too narrow, and can close."], "caution": "Some of these results are doubtful; see the notes after them.", "structure": {"cell": {"a": 3.307, "c": 17.317}, "sites": [["Cu", "3a", 0, 0, 0], ["In", "3b", 0, 0, 0.5], ["O", "6c", 0, 0, 0.1056]], "relaxed_in": "r²SCAN", "starting_structure": "a measured one from the Crystallography Open Database", "slab": {"atoms": 80, "thickness_A": 22.1, "surface_cell": {"a": 3.31, "b": 14.98, "gamma": 90.0}}}, "values": {"surface_energy_J_per_m2": 1.2, "ionisation_energy_eV": 5.51, "electron_affinity_eV": 4.84, "gap_at_face_eV": 0.11, "filled_surface_states_above_valence_top_eV": 0.39, "empty_surface_states_below_conduction_bottom_eV": 0.17, "tensile_surface_stress_averaged_over_directions_N_per_m": 1.3, "outer_atoms_move_out_from_slab_middle_A": {"O": {"least": -0.13, "greatest": -0.03}, "In": -0.22}}, "ground_state": {"method": "r²SCAN", "program": "dft", "energy_above_hull_meV_per_atom": 21, "magnetic_order": "none"}, "notes_on_the_results": {"notes": ["Relaxing moves Cu atoms by up to 1.0 Å, so the values are of a face that has rearranged, and may no longer end as it was cut.", "A calculation of the band edges in HSE06 failed.", "Another cut of this face gives 1.12 J/m²."]}, "run_times": {"this_property": ["The learned potential PET-OMat, screening and relaxations of candidate slabs, 3 runs (at most 128 atoms): from 24 s (1 face) to 2.3 min (12 faces) on 16 vCPUs, summing to 3.5 min.", "r²SCAN relaxation in a fixed cell, 8 runs (cell with vacuum): from 71 s (24 atoms, 28 k-points, 4 steps) to 8.7 min (56 atoms, 14 k-points, 5 steps) on 16 vCPUs, summing to 32 min.", "r²SCAN single point, 10 runs (cell with vacuum): from 11 s (24 atoms, 45 k-points) to 2.0 min (80 atoms, 20 k-points) on 16 vCPUs, summing to 9.0 min.", "r²SCAN single point, 6 runs: from 7 s (4 atoms, 525 k-points) to 34 s (28 atoms, 9 k-points, cell with vacuum) on 4 vCPUs (AMD EPYC), summing to 2.2 min.", "r²SCAN single point with band energies, 4 runs (cell with vacuum): from 34 s (32 atoms, 45 k-points, bands at 28 k-points) to 11 min (80 atoms, 20 k-points, bands at 20 k-points) on 16 vCPUs (AMD EPYC), summing to 17 min.", "r²SCAN single point with band energies, 2 runs (4 atoms, bands at 1 k-point): 3 s (256 k-points) and 5 s (432 k-points) on 4 vCPUs.", "HSE06 single point with band energies (4 atoms, 256 k-points, bands at 2 k-points): 22 s on 16 vCPUs (Intel Xeon).", "HSE06 single point, 3 runs (cell with vacuum): from 86 s (24 atoms, 15 k-points) to 2.0 h (56 atoms, 9 k-points) on 16 vCPUs (AMD EPYC), summing to 2.1 h.", "HSE06 single point, unfinished (56 atoms, 10 k-points, cell with vacuum): 5.0 h on 16 vCPUs (AMD EPYC).", "Together these used 130 vCPU-hours.", "These runs were for 4 cuts of its faces together."]}}